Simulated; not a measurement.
{"formula": "YAsSe", "space_group": "Pnma", "property": "vacancy", "of": {"defect": "Se vacancy", "charge": 0}, "method": {"name": "r²SCAN supercell, relaxed in a fixed cell", "program": "dft", "known_error": "In 25 pure metals the vacancy's energy was 0.3 eV from the measured one on average and up to 1.1 eV off; no alloy or metallic compound was checked, and of magnetic compounds only two oxides, whose O vacancies were 0.3 and 0.9 eV too high."}, "notes": ["It is in a supercell of 96 atoms that repeats every 11.1 Å.", "In the compound the chemical potential of Se is at most its element's, and wherever it is lower, the vacancy costs less by as much."], "caution": "Some of these results are doubtful; see the notes after them.", "structure": {"cell": {"a": 17.545, "b": 3.896, "c": 3.943}, "sites": [["Y", "4c", 0.1398, 0.25, 0.2339], ["As", "4c", 0.0019, 0.25, 0.711], ["Se", "4c", 0.3126, 0.25, 0.2363]], "relaxed_in": "r²SCAN", "starting_structure": "a calculated one from the Materials Project"}, "values": {"formation_energy_with_its_atom_put_in_its_element_eV": 3.52, "the_same_with_no_atom_moved_eV": 4.45, "element_as": "trigonal Se (space group P3_121)", "change_of_net_moment_muB": 0.0}, "ground_state": {"method": "r²SCAN", "program": "dft", "energy_above_hull_meV_per_atom": 0, "magnetic_order": "none"}, "notes_on_the_results": {"notes": ["The energy with no atom moved is rough, since it adds the gain by relaxing as found on the relaxation's coarser k-points.", "Relaxing moves the nearest atoms: 5 Y by 0.17 Å outwards on average.", "The defect shifts the Fermi level of so small a cell, so the energy can lie 0.5 eV above a lone defect's.", "The final run's finer k-points raised the vacancy's energy by 0.35 eV, which is included. A learned potential (PET-OMat) gave DFT its first guess, and found no other low minimum by pushing the atoms around this vacancy.", "The remaining notes are on the crystal's structure and ground state.", "The ground state's bands, in r²SCAN, touch or overlap only slightly, and that functional can close a real gap."]}, "run_times": {"this_property": ["The learned potential PET-OMat, relaxations of a supercell with a vacancy (95 atoms, 1 defect position): 39 s on 16 vCPUs (AMD EPYC).", "r²SCAN relaxation in a fixed cell, 2 runs (4 k-points): 54 s (96 atoms, 6 steps) and 98 s (95 atoms, 7 steps) on 16 vCPUs (Intel Xeon).", "r²SCAN single point, 4 runs (95 atoms): from 34 s (4 k-points) to 3.1 min (32 k-points) on 16 vCPUs (Intel Xeon), summing to 6.1 min.", "r²SCAN single point, 2 runs (12 atoms): 9 s (32 k-points) and 31 s (256 k-points) on 4 vCPUs (Intel Xeon).", "Together these used 2.5 vCPU-hours.", "Its runs, timed or not, include those on the perfect crystal, but not any shared ones behind its element's energy."]}}